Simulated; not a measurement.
{"formula": "TiTa2O6", "space_group": "C2/m", "property": "altermagnetism and spin splitting", "method": {"name": "r²SCAN+U (U = 1.4 eV on Ti)", "program": "dft", "known_error": "Its classing of a given order agreed with a second analysis for all 137 antiferromagnets in our tests, so it is as sure as the calculated order and structure."}, "notes": ["These values belong to the calculated collinear order, which may well not be the real one, and another order would have others.", "The values leave out spin–orbit coupling.", "The remaining notes are on the crystal's structure and ground state.", "r²SCAN+U can choose the wrong magnetic order, or give one to a crystal that really has none.", "A U can give moments to a compound with one d electron that really has none, as it does the metal SrVO₃, and VO₂, whose ions really pair."], "caution": "The crystal's structure or ground state is in some doubt; see the notes after the results.", "structure": {"cell": {"a": 9.129, "b": 6.772, "c": 7.401, "beta": 113.4}, "sites": [["Ti", "2a", 0, 0, 0], ["Ti", "2c", 0, 0, 0.5], ["Ta", "4i", 0.3222, 0, 0.3251], ["Ta", "4i", 0.3318, 0, 0.8304], ["O", "4g", 0, 0.3119, 0], ["O", "4i", 0.1087, 0, 0.3127], ["O", "4i", 0.2473, 0, 0.0387], ["O", "4i", 0.435, 0, 0.6277], ["O", "8j", 0.1747, 0.2019, 0.6776]], "relaxed_in": "r²SCAN+U (U = 1.4 eV on Ti)", "starting_structure": "a calculated one from the Alexandria database"}, "values": {"is_altermagnet": false, "largest_spin_moment_within_a_sphere_μB": 1.12}, "ground_state": {"method": "r²SCAN+U", "program": "dft", "energy_above_hull_meV_per_atom": 32, "magnetic_order": "antiferromagnetic"}, "notes_on_the_results": {"notes": ["In the calculated order, spins are parallel out to 3.70 Å, and opposed in half of the Ti1–Ti1 pairs at 5.68 Å and in half of the Ti2–Ti2 pairs at 5.68 Å. An element's sites are numbered as they come in the structure. The real crystal's pattern can be another.", "It isn't an altermagnet, since a translation takes one spin's atoms to the other's, which makes the two spins' bands the same at every k-point. None of the orders that were searched is one.", "The remaining notes are on the crystal's structure and ground state.", "The crystal comes out as a metal with its U, which suits insulators: a U favours moments, and an order of charges or orbitals that would open a gap can be missed."]}}